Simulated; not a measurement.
{"property": "binding energies and charge levels of a defect pair", "host": "rutile GeO₂", "formula": "GeO2", "space_group": "P4_2/mnm", "defect": "N on a site of O next to an interstitial H", "symbol": "N_O–H_i", "method": "The defects' values and the gaps are calculated by DFT, and not measured. The main ones are the hybrid HSE06's, with PBE0's and r²SCAN's beside them where those were obtained. The program is the DFT code, a plane-wave PAW code, at 420 eV, with one mean-value k-point in each supercell. In every functional the cell is held at r²SCAN's lattice, and the host's sites and the distances between them are r²SCAN's. At each charge r²SCAN relaxed many starts in the small cell (sites, bonds made or broken, spins and random moves), and the best of those in the main cell. HSE06 then relaxed the best few at the charges that might be stable, with further starts where a carrier might settle on one atom. PBE0, whose gap is wider, relaxed HSE06's lowest states again. Charged cells have Kumagai and Oba's correction (Phys. Rev. B 89, 195205), by our own code, with the static permittivity. Band edges are the perfect crystal's in the same functional, a hybrid's from a coarse mesh plus r²SCAN's change to a fine one, and they aren't shifted to the measured gap. As a check of the size, r²SCAN's lowest structures were relaxed again in the large cell. There is no spin–orbit coupling, dispersion term or vibrational energy. Each run's spin is collinear and fixed. Open shells with no net spin were tried only on dangling bonds in a covalent crystal, or where some moments had turned over by themselves. Holes on separate anions were mostly tried only with parallel spins, so their net spin is undecided.", "known_error": "Against 60 measured levels of pairs, most of them in Si and none a deep one in an oxide, this method's HSE06 missed by 0.09 eV on average and by at most 0.42, so close levels or spins may be in the wrong order, and 14 of the 60 came out metastable or at or beyond a band's edge. Against 18 measured binding energies HSE06 missed by 0.21 eV on average and by at most 0.74, nearly always binding too strongly. Other functionals' values weren't checked against measurements. Levels in wide-gap oxides and nitrides are probably less sure, since they move with the share of exact exchange. The large cell moved about 95% of r²SCAN's levels and bindings by 0.09 eV or less, though it tends to move a layered host's further. Searching 61 defects again, with three times the random moves, found a lower state in HSE06 for 5 of them, by 0.2 to 0.5 eV, and at 7 of 183 stable charges.", "definitions": "The two parts are nearest neighbours of their kinds of site, and an interstitial lies beside its partner or on an atom beside it. A binding energy is the separate parts' energy less the pair's, so it's positive where they attract. At a fixed charge the parts share it in the cheapest way that their counted states allow, which may leave a hole (h⁺) or an electron (e⁻) to the crystal. At a given Fermi level each has its own stable charge, and electrons come and go at that level. A neutral defect is the lowest of its neutral state and its charged ones with their carriers given to the crystal, at the band's edge or self-trapped. Each charge has the lowest sites, shape and spin that were found for it, so a level may join states on unlike sites. Levels are thermodynamic. Stable charges, structures and unlabelled values are HSE06's. A level at or just beyond an edge is of a localised state, and may lie inside the real gap, above all where HSE06's is too narrow. Another functional's values are for the same charges, from its own valence band, and may lie outside its own gap. They're left out where no such state was obtained in it, or its lowest isn't counted. A state isn't counted if a carrier has over 30% of its weight spread on the far half of the atoms, so shallow, hydrogen-like levels are missing, and such a donor or acceptor shows as charged across the gap. Nor is one in which the host breaks down at an extreme charge, by joining its anions with more holes than the parts bring or by further atoms leaving their sites, though most that have a milder charge's shape do count, as do most pairs with v_O at +2. Such states weren't searched in full. A state's energy is its cell's less the perfect cell's, with its electrons exchanged at the valence band's top and no reservoir for its atoms. Its nearest atoms are in Å from its middle. An atom's moment is the spin in its share of the cell, which can be a neighbour's dangling bond's. A small v is a vacancy.", "notes_with_values_in_HSE06_unless_they_name_another_method": ["Some of these results are doubtful; see the notes after them."], "band_gap_eV": {"HSE06": 3.74, "PBE0": 4.47, "r2SCAN": 2.52}, "binding_energies": {"at_fixed_charge": [{"reaction": "N_O(+5) + H_i(+1) → N_O–H_i(+6)", "doubt": "Undecided, since in HSE06 it would move by -0.3 eV with the rearranged states that aren't counted.", "binding_eV": {"HSE06": -1.11, "PBE0": -1.11, "r2SCAN": -1.12, "r2SCAN_in_the_large_cell": -1.05}}, {"reaction": "N_O(+3) + H_i(+1) → N_O–H_i(+4)", "doubt": "Undecided, since in HSE06 it would move by -0.7 eV with the rearranged states that aren't counted.", "binding_eV": {"HSE06": -0.63, "PBE0": -0.63}}, {"reaction": "N_O(0) + H_i(+1) → N_O–H_i(+1)", "binding_eV": {"HSE06": 0.08, "PBE0": 0.08, "r2SCAN": 0.09, "r2SCAN_in_the_large_cell": 0.1}}, {"reaction": "N_O(-1) + H_i(+1) → N_O–H_i(0)", "binding_eV": {"HSE06": 1.93, "PBE0": 1.93, "r2SCAN": 1.96, "r2SCAN_in_the_large_cell": 1.94}}], "by_fermi_level_in_HSE06": [{"fermi_level": "the valence band's top", "reaction": "N_O(+5) + H_i(+1) → N_O–H_i(+6)", "doubt": "Undecided, since in HSE06 it would move by -0.3 eV with the rearranged states that aren't counted.", "binding_eV": {"HSE06": -1.11}}, {"fermi_level": "mid-gap", "reaction": "N_O(0) + H_i(+1) + e⁻ → N_O–H_i(0)", "binding_eV": {"HSE06": 1.57}}, {"fermi_level": "the conduction band's bottom", "reaction": "N_O(-1) + H_i(+1) → N_O–H_i(0)", "binding_eV": {"HSE06": 1.93}}], "between_neutral_defects_in_HSE06": {"binding_eV": {"HSE06": 3.44}, "with_their_carriers_in_the_crystal": ["H_i(+1)"]}}, "stable_charges_in_HSE06": [6, 4, 1, 0], "charge_transition_levels": [{"transition": "(+6/+4)", "above_valence_band_eV": {"HSE06": 0.1, "PBE0": 0.49, "r2SCAN": -0.91, "r2SCAN_in_the_large_cell": -0.83}, "below_conduction_band_in_HSE06_eV": 3.64}, {"transition": "(+4/+1)", "above_valence_band_eV": {"HSE06": 0.13, "PBE0": 0.52, "r2SCAN": -0.9, "r2SCAN_in_the_large_cell": -0.85}, "below_conduction_band_in_HSE06_eV": 3.61}, {"transition": "(+1/0)", "above_valence_band_eV": {"HSE06": 0.39, "PBE0": 0.78, "r2SCAN": -0.46, "r2SCAN_in_the_large_cell": -0.44}, "below_conduction_band_in_HSE06_eV": 3.35}], "levels_of_metastable_charges_between": [{"transition": "(+6/+5)", "above_valence_band_eV": {"HSE06": 0.13, "PBE0": 0.52, "r2SCAN": -0.96, "r2SCAN_in_the_large_cell": -0.83}, "below_conduction_band_in_HSE06_eV": 3.61}, {"transition": "(+5/+4)", "above_valence_band_eV": {"HSE06": 0.07, "PBE0": 0.46, "r2SCAN": -0.86, "r2SCAN_in_the_large_cell": -0.83}, "below_conduction_band_in_HSE06_eV": 3.67}, {"transition": "(+4/+3)", "above_valence_band_eV": {"HSE06": 0.42, "r2SCAN": -0.65}, "below_conduction_band_in_HSE06_eV": 3.32}, {"transition": "(+2/+1)", "above_valence_band_eV": {"HSE06": 0.14, "PBE0": 0.53, "r2SCAN": -0.99, "r2SCAN_in_the_large_cell": -0.96}, "below_conduction_band_in_HSE06_eV": 3.6}], "parts_alone": {"N_O": {"stable_charges_in_HSE06": [5, 4, 0, -1], "charge_transition_levels": [{"transition": "(+5/+4)", "above_valence_band_eV": {"HSE06": 0.22, "PBE0": 0.61, "r2SCAN": -0.86, "r2SCAN_in_the_large_cell": -0.71}, "below_conduction_band_in_HSE06_eV": 3.52}, {"transition": "(+4/0)", "above_valence_band_eV": {"HSE06": 0.39, "PBE0": 0.78, "r2SCAN": -0.62, "r2SCAN_in_the_large_cell": -0.59}, "below_conduction_band_in_HSE06_eV": 3.35}, {"transition": "(0/-1)", "above_valence_band_eV": {"HSE06": 2.24, "PBE0": 2.63, "r2SCAN": 1.41, "r2SCAN_in_the_large_cell": 1.4}, "below_conduction_band_in_HSE06_eV": 1.5}], "levels_of_metastable_charges_between": [{"transition": "(+4/+3)", "above_valence_band_eV": {"HSE06": 0.45, "PBE0": 0.85}, "below_conduction_band_in_HSE06_eV": 3.29}, {"transition": "(+3/+2)", "above_valence_band_eV": {"HSE06": 0.54, "PBE0": 0.93}, "below_conduction_band_in_HSE06_eV": 3.2}, {"transition": "(+2/+1)", "above_valence_band_eV": {"HSE06": 0.6, "PBE0": 1.0}, "below_conduction_band_in_HSE06_eV": 3.14}]}, "H_i": {"stable_charges_in_HSE06": [1], "charge_transition_levels": []}}, "states": [{"method": "HSE06", "charge": 6, "stable_for_fermi_levels_eV": [0.0, 0.1], "net_spin_μB": 0, "structure": "One N lies between the sites, with 3 O at 1.39 to 1.41 Å. One H lies between the sites, with 1 O at 0.98 Å. A 3-fold site of O is empty, 1.70 Å from the N and 2.25 Å from the H. Those two atoms are 3.87 Å apart.", "energy_eV": {"HSE06": 166.45}, "of_which_Kumagai_Oba_correction_eV": 4.799, "nearest_atoms": ["N 0.97 -1.31 0.87", "H -1.08 1.26 -1.17", "O -0.45 2.02 -1.11", "O 1.75 -2.36 0.40", "O 1.89 -0.59 1.64", "O -0.01 -2.02 1.59", "O -1.98 -0.32 -1.14", "Ge 0.94 1.16 1.91", "O -2.60 1.77 -2.56", "Ge 1.24 0.90 -1.30", "O 1.64 1.56 0.31", "O -2.60 1.78 0.29", "Ge -1.50 -1.42 0.20", "O 0.19 0.04 -2.55", "Ge -1.29 3.15 -2.65", "Ge -1.31 3.18 0.34", "O -1.90 -0.45 1.66", "Ge -3.54 0.96 -1.14", "O -0.40 -2.13 -1.11", "Ge 3.45 -1.30 0.20", "O 2.40 -0.48 -1.14", "Ge 1.00 -3.75 1.84"], "next_state_found": {"method": "HSE06", "higher_by_eV": {"HSE06": 0.32}, "net_spin_μB": 0, "structure": "One H lies between the sites, with 1 O at 0.98 Å. One N lies between the sites, with 2 O at 1.24 to 1.30 Å. A 3-fold site of O is empty, 2.28 Å from the H and 1.80 Å from the N. Those two atoms are 3.94 Å apart."}}, {"method": "HSE06", "charge": 5, "stable_for_fermi_levels_eV": null, "net_spin_μB": 1, "structure": "One N lies between the sites, with 2 O at 1.34 to 1.35 Å and 1 Ge at 2.24 Å. One H lies between the sites, with 1 O at 0.98 Å. A 3-fold site of O is empty, 1.69 Å from the N and 2.22 Å from the H. Those two atoms are 3.27 Å apart. Its largest moments, in μB, are 0.62 on N and 0.18 on O.", "energy_eV": {"HSE06": 166.576}, "of_which_Kumagai_Oba_correction_eV": 3.374}, {"method": "HSE06", "charge": 4, "stable_for_fermi_levels_eV": [0.1, 0.13], "net_spin_μB": 0, "structure": "One H lies between the sites, with 1 O at 0.98 Å. One N lies between the sites, with 2 O at 1.43 to 1.44 Å and 1 Ge at 1.82 Å. A 3-fold site of O is empty, 3.29 Å from the H and 1.39 Å from the N. Those two atoms are 2.61 Å apart.", "energy_eV": {"HSE06": 166.644}, "of_which_Kumagai_Oba_correction_eV": 2.087, "nearest_atoms": ["H -0.36 -0.72 1.75", "N -0.18 0.73 -0.41", "O 0.44 -0.15 1.72", "O 0.14 1.93 0.29", "O -1.42 0.46 0.27", "Ge -1.05 1.58 -1.76", "O -2.10 -1.69 1.55", "O 0.06 -2.24 2.99", "Ge 1.46 -0.94 0.20", "Ge 1.50 -0.98 -2.95", "O 0.05 -2.14 0.11", "O -1.68 0.51 3.05", "O 2.12 -1.59 -1.36", "Ge 1.47 -0.92 3.10", "Ge -0.95 1.54 1.75", "Ge -0.81 -3.14 1.55", "O 2.62 0.49 0.12", "O 2.65 0.49 -2.77", "O 0.04 -2.12 -2.77"], "next_state_found": {"method": "HSE06", "higher_by_eV": {"HSE06": 0.14}, "net_spin_μB": 0, "structure": "One N lies between the sites, with 1 H at 1.03 Å, 2 O at 1.40 to 1.42 Å and 1 Ge at 2.08 Å. One H lies between the sites, with 1 N at 1.03 Å and 5 O at 1.91 to 1.95 Å. A 3-fold site of O is empty, 1.29 Å from the N and 1.41 Å from the H. Those two atoms are 1.03 Å apart."}}, {"method": "HSE06", "charge": 3, "stable_for_fermi_levels_eV": null, "net_spin_μB": 1, "structure": "One O lies between the sites, with 1 N at 1.36 Å, 2 Ge at 1.88 to 2.32 Å and 1 O at 2.44 Å. One H lies between the sites, with 1 O at 0.99 Å. One N lies 0.40 Å from a 3-fold site of O, with 1 O at 1.36 Å and 2 Ge at 1.96 to 2.01 Å. A 3-fold site of O is empty, 1.14 Å from the O, 4.79 Å from the H and 2.48 Å from the N. Its largest moments, in μB, are 0.71 on N and 0.17 on O.", "energy_eV": {"HSE06": 167.061}, "of_which_Kumagai_Oba_correction_eV": 1.199}, {"method": "HSE06", "charge": 2, "stable_for_fermi_levels_eV": null, "net_spin_μB": 0, "structure": "One N lies 0.98 Å from a 3-fold site of O, with 1 H at 1.02 Å, 1 O at 1.48 Å and 2 Ge at 1.87 to 2.05 Å. One H lies between the sites, with 1 N at 1.02 Å and 4 O at 1.80 to 2.16 Å. Those two atoms are 1.02 Å apart.", "energy_eV": {"HSE06": 166.901}, "of_which_Kumagai_Oba_correction_eV": 0.579}, {"method": "HSE06", "charge": 1, "stable_for_fermi_levels_eV": [0.14, 0.39], "net_spin_μB": 1, "structure": "One N lies on a 3-fold site of O, with 3 Ge at 1.90 to 1.95 Å. One H lies between the sites, with 1 O at 0.98 Å. Those two atoms are 2.85 Å apart. Its largest moments, in μB, are 0.89 on N.", "energy_eV": {"HSE06": 167.039}, "of_which_Kumagai_Oba_correction_eV": 0.169, "nearest_atoms": ["N 0.51 -1.33 0.00", "H -0.51 1.33 0.00", "O -1.13 0.57 0.00", "Ge -0.30 -0.52 1.52", "Ge -0.30 -0.52 -1.52", "O 0.46 3.00 0.00", "Ge 1.89 -2.70 0.00", "O 1.02 0.86 -1.43", "O 1.02 0.86 1.43", "Ge -2.69 1.82 0.00", "O -1.73 2.61 -1.43", "O -1.73 2.61 1.43", "Ge 1.93 1.74 0.00"], "next_state_found": {"method": "HSE06", "higher_by_eV": {"HSE06": 0.03}, "net_spin_μB": 1, "structure": "One N lies on a 3-fold site of O, with 3 Ge at 1.91 to 1.94 Å and 1 O at 2.48 Å. One H lies between the sites, with 1 O at 0.98 Å. Those two atoms are 3.10 Å apart. Its largest moments, in μB, are 0.90 on N."}}, {"method": "HSE06", "charge": 0, "stable_for_fermi_levels_eV": [0.39, 3.74], "net_spin_μB": 0, "structure": "One N lies on a 3-fold site of O, with 1 H at 1.02 Å, 3 Ge at 1.92 to 1.94 Å and 1 O at 2.48 Å. One H lies between the sites, with 1 N at 1.02 Å, 5 O at 1.99 to 2.33 Å and 3 Ge at 2.20 to 2.30 Å. Those two atoms are 1.02 Å apart.", "energy_eV": {"HSE06": 167.426}, "of_which_Kumagai_Oba_correction_eV": 0, "nearest_atoms": ["N -0.32 0.39 0.00", "H 0.32 -0.39 0.00", "Ge 0.44 1.39 -1.44", "Ge 0.44 1.39 1.44", "Ge -1.83 -0.82 0.00", "O 1.28 -2.14 0.00", "O 1.84 0.04 1.44", "O 1.84 0.04 -1.44", "O -0.94 -1.71 1.45", "O -0.94 -1.71 -1.45", "Ge 2.71 -0.82 0.00", "O 1.31 2.26 0.00"], "next_state_found": {"method": "HSE06", "higher_by_eV": {"HSE06": 1.36}, "net_spin_μB": 0, "structure": "One N lies on a 3-fold site of O, with 3 Ge at 1.81 to 1.84 Å. One H lies between the sites, with 1 O at 0.98 Å. Those two atoms are 2.83 Å apart."}}], "search": {"charges_tried": [-2, -1, 0, 1, 2, 3, 4, 5, 6, 7, 8], "r2SCAN_relaxations_in_the_small_cell": 737, "r2SCAN_relaxations_in_the_main_cell": 75, "HSE06_relaxations": 34}, "host_crystal": {"lattice": "relaxed in r²SCAN", "primitive_cell_Å": ["0.0000 0.0000 2.8698", "4.4105 0.0000 0.0000", "0.0000 4.4105 0.0000"], "atoms_Å": ["Ge 0.0000 0.0000 0.0000", "Ge 2.2052 2.2052 1.4349", "O 1.3496 1.3496 0.0000", "O 3.0609 3.0609 0.0000", "O 0.8556 3.5549 1.4349", "O 3.5549 0.8556 1.4349"], "static_permittivity_in_r2SCAN_xx_yy_zz": [14.1, 14.1, 10.4], "supercells": {"small": {"atoms": 84, "nearest_image_Å": 9.7}, "main": {"atoms": 144, "nearest_image_Å": 12.3, "matrix": [[3, 0, 2], [-3, 2, 0], [-3, 0, 2]], "k_point": [0.23, -0.23, 0.25]}, "large": {"atoms": 360, "nearest_image_Å": 16.4}}}, "notes_on_the_results": {"notes_with_values_in_HSE06_unless_they_name_another_method": ["N_O–H_i(+6) is metastable: in r²SCAN the same atoms are 0.81 eV lower as another defect, which isn't counted and wasn't itself searched. There: One Ge lies between the sites, with 4 O at 1.72 to 1.83 Å and 1 N at 2.06 Å. One H lies between the sites, with 1 O at 0.98 Å. One N lies 0.75 Å from a 6-fold site of Ge, with 2 O at 1.24 to 1.25 Å and 1 Ge at 2.06 Å. A 3-fold site of O is empty, 2.85 Å from the Ge, 2.25 Å from the H and 1.83 Å from the N.", "N_O–H_i(+6) moves, in r²SCAN, by -0.34 eV in the large cell, so its energy isn't converged with the size.", "N_O–H_i(+6) has a charge correction of 4.8 eV, so its energy is less sure.", "N_O–H_i(+6) fits a point charge poorly, so its correction may be off by 0.3 eV, by a rough estimate.", "N_O–H_i(+4) fits a point charge poorly, so its correction may be off by 0.2 eV, by a rough estimate.", "N_O–H_i(+6) has a state in which atoms of the host have joined or left their sites, which isn't counted, whether the host or a guest holds the further holes. It would lie under the less positive charges for a Fermi level below 0.27 eV. The state that is given lies 0.78 eV above it.", "N_O(+5) is metastable: in r²SCAN the same atoms are 0.96 eV lower as another defect, which isn't counted and wasn't itself searched. There: One Ge lies between the sites, with 4 O at 1.73 to 1.83 Å and 1 N at 2.06 Å. One N lies 0.75 Å from a 6-fold site of Ge, with 2 O at 1.24 Å and 1 Ge at 2.06 Å. A 3-fold site of O is empty, 2.85 Å from the Ge and 1.83 Å from the N. Those two atoms are 2.06 Å apart.", "N_O(+5) moves, in r²SCAN, by -0.27 eV in the large cell, so its energy isn't converged with the size.", "N_O(+5) has a charge correction of 3.3 eV, so its energy is less sure.", "N_O(+5) fits a point charge poorly, so its correction may be off by 0.2 eV, by a rough estimate.", "N_O(+3) has a state in which atoms of the host have joined or left their sites, which isn't counted, whether the host or a guest holds the further holes. It would lie under the less positive charges for a Fermi level below 0.60 eV.", "N_O(+4) has a state in which atoms of the host have joined or left their sites, which isn't counted, whether the host or a guest holds the further holes. It would lie under the less positive charges for a Fermi level below 0.64 eV. The state that is given lies 0.99 eV above it.", "N_O(+5) has a state in which atoms of the host have joined or left their sites, which isn't counted, whether the host or a guest holds the further holes. It would lie under the less positive charges for a Fermi level below 0.58 eV. The state that is given lies 1.11 eV above it."]}, "run_times": ["search of many r²SCAN relaxations, four at a time, in the small cell, 14 runs (84 to 85 atoms): 564 to 2,056 s each on 16 vCPUs (AMD EPYC, Intel Xeon).", "r²SCAN relaxation, in the main cell, 76 runs: 38 to 261 s each on 8 vCPUs (AMD EPYC, Intel Xeon).", "HSE06 band edges, in the primitive cell (6 atoms): 9 s on 32 vCPUs (AMD EPYC).", "r²SCAN band edges, in the primitive cell, 2 runs (6 atoms): 5 to 11 s each on 32 vCPUs (AMD EPYC).", "HSE06 relaxation, in the main cell, 35 runs: 5 to 17 s each on one H100.", "r²SCAN relaxation, in the large cell, 7 runs: 5 to 14 s each on one H100.", "PBE0 relaxation, in the main cell, 7 runs: 5 to 8 s each on one H100.", "PBE0 band edges, in the primitive cell (6 atoms): 12 s on 32 vCPUs (AMD EPYC)."]}